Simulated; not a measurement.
{"formula": "SrHg2In2", "space_group": "I4/mmm", "property": "relaxed structure and formation energy", "method": {"name": "r²SCAN", "program": "our DFT code", "known_error": "On alloys and other crystals with few anions or none in our tests, it missed measured formation enthalpies by 0.05 eV per atom and volumes by 1.5% on average. Its competing phases and elements may have used one too. Put on one zero, their energies agreed within 0.13 meV per atom in nine of ten, but about one magnetic run in fifty ended in another state."}, "notes": ["A learned potential took the relaxation's first steps, and DFT finished it. No distortion of lower symmetry was looked for, except any that an order of spins or orbitals brings, so the crystal may be unstable against one.", "The values with spin–orbit coupling rest on a further run, with no atom moved. All the others leave it out. In our tests on six compounds, our DFT code and VASP differed by 0.01 eV per atom on average in the coupling's effect on the formation energy.", "The hull is built from a list of measured and predicted phases of these elements, in the same method. Most of those were relaxed by a learned potential and then loosely by DFT, which in a few left the potential's cell as it was.", "The states at the Fermi level are averaged over about 0.1 eV."], "structure": {"cell": {"a": 4.632, "c": 12.716}, "sites": [["Sr", "2a", 0, 0, 0], ["Hg", "4e", 0, 0, 0.3908], ["In", "4d", 0, 0.5, 0.25]], "relaxed_in": "r²SCAN", "before_relaxation": {"source": "a calculated one from the Materials Project", "space_group": "I4/mmm", "cell": {"a": 4.637, "c": 13.331}, "sites": [["Sr", "2a", 0, 0, 0], ["Hg", "4e", 0, 0, 0.3931], ["In", "4d", 0, 0.5, 0.25]]}}, "values": {"formation_energy_eV_per_atom": -0.425, "energy_above_hull_meV_per_atom": 0, "cohesive_energy_eV_per_atom": 1.93, "band_gap_eV": 0.0, "states_at_fermi_level_per_eV_per_atom": 0.38, "unenhanced_sommerfeld_coefficient_mJ_per_K2_per_mol_of_atoms": 0.9, "density_g_per_cm3": 8.75, "volume_Å3_per_atom": 27.28, "magnetic_order": "none", "formation_energy_with_spin_orbit_eV_per_atom": -0.473, "band_gap_with_spin_orbit_eV": 0.0, "states_at_fermi_level_with_spin_orbit_per_eV_per_atom": 0.37, "dimensions_of_bonding": 3, "is_polar": false, "nearest_neighbours_Å": {"Hg–Hg": 2.78, "Hg–In": 2.93, "Sr–Hg": 3.56}, "neighbours": {"Sr": "8 Hg at 3.56 Å and 8 In at 3.93 Å", "Hg": "1 Hg at 2.78 Å, 4 In at 2.93 Å and 4 Sr at 3.56 Å", "In": "4 Hg at 2.93 Å, 4 In at 3.28 Å and 4 Sr at 3.93 Å [distorted cuboctahedron]"}, "lowest_mixture_of_other_formulas": [{"formula": "SrHgIn3", "space_group": "I4mm", "share_of_atoms": 0.667, "formation_energy_eV_per_atom": -0.432, "structure_is_from": "the Materials Project"}, {"formula": "SrHg5", "space_group": "C2/m", "share_of_atoms": 0.2, "formation_energy_eV_per_atom": -0.334, "structure_is_from": "Alexandria"}, {"formula": "SrHg3", "space_group": "P6_3/mmc", "share_of_atoms": 0.133, "formation_energy_eV_per_atom": -0.466, "structure_is_from": "the Materials Project"}], "energy_above_that_mixture_meV_per_atom": -8}, "notes_on_the_results": {"notes": ["The formation energy is relative to fcc Sr (ferromagnetic in r²SCAN, unlike the real metal; the moments lower it by about 8 meV per atom), solid Hg and tetragonal In.", "Another structure of this formula, one from OQMD in space group C2/m, lies 8 meV per atom above the crystal.", "The relaxed crystal is itself among the listed phases, one from the Materials Project, and the Materials Project or the COD lists a sample in its space group.", "No lower state came from starting with parallel spins."]}, "run_times": {"relaxation_and_ground_state": ["The learned potential PET-MAD, first guess at the structure, which DFT may not use (5 atoms): 10 s on 4 vCPUs (Intel Xeon).", "Our DFT code, r²SCAN single point, 5 runs (5 atoms): from 6 s (243 k-points, light settings) to 12 s (800 k-points) on 4 vCPUs (AMD EPYC), summing to 47 s.", "Our DFT code, r²SCAN relaxation (5 atoms, 256 k-points, 3 steps): 7 s on 4 vCPUs (AMD EPYC).", "Our DFT code, r²SCAN relaxation (5 atoms, 800 k-points, 6 steps): 12 s on 16 vCPUs (AMD EPYC).", "Our DFT code, r²SCAN single point with band energies (5 atoms, 400 k-points, bands at 153 k-points): 14 s on 4 vCPUs (AMD EPYC).", "Our DFT code, r²SCAN single point with density of states (5 atoms, 147 k-points, 1,176-point k-mesh for the density of states): 11 s on 4 vCPUs (AMD EPYC).", "Our DFT code, r²SCAN+SOC single point with density of states (5 atoms, 147 k-points, 1,176-point k-mesh for the density of states): 12 s on 16 vCPUs (AMD EPYC).", "Together these used 12 vCPU-minutes."]}}